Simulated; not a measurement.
{"formula": "Na2ClF", "space_group": "P4/nmm", "property": "spin–orbit splittings at the band edges", "method": {"name": "r²SCAN with spin–orbit coupling", "program": "dft", "known_error": "In our tests on 11 semiconductors with no atom heavier than tellurium, r²SCAN's split-off energies were typically 5% under the measured ones (in Carrier and Wei, arXiv:cond-mat/0403409), while its gaps are usually too narrow, and its spin splittings have had only one test against measurement (Sakano et al., arXiv:1205.3005)."}, "notes": ["The bands, and so the gap, were made self-consistent with spin–orbit coupling, with no atom moved.", "The crystal has an inversion, which with time reversal keeps every level twofold, so no band's spins are split.", "The remaining notes are on the crystal's structure and ground state.", "The gap of a halide in r²SCAN is typically 25 to 35% too narrow, by our tests."], "values": {"r²SCAN_gap_without_the_coupling_eV": 5.81, "r²SCAN_gap_with_the_coupling_eV": 5.77, "valence_top_at": "Z", "conduction_bottom_at": "Γ", "valence_spin_splitting_meV": 0, "valence_spin_splitting_coefficient_α_eV_Å": 0, "conduction_spin_splitting_meV": 0, "conduction_spin_splitting_coefficient_α_eV_Å": 0}, "structure": {"origin_choice": 2, "cell": {"a": 4.159, "c": 8.354}, "sites": [["Na", "2a", 0.75, 0.25, 0], ["Na", "2c", 0.25, 0.25, 0.3475], ["Cl", "2c", 0.25, 0.25, 0.6754], ["F", "2c", 0.25, 0.25, 0.0855]], "relaxed_in": "r²SCAN", "starting_structure": "a calculated one from the Alexandria database"}, "ground_state": {"method": "r²SCAN", "program": "dft", "energy_above_hull_meV_per_atom": 51, "magnetic_order": "none"}, "notes_on_the_results": {"notes": ["Without the coupling, neither edge is a threefold level that lies clear of the other bands, so no split-off energy is given."]}, "run_times": {"this_property": ["r²SCAN+SOC single point with band energies (8 atoms, 64 k-points, with a search for the band edges over many further k-points): 6 s on 16 vCPUs (Intel Xeon)."]}}